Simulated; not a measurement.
{"formula": "Cs2Cu2ThSe4", "space_group": "C2/m", "property": "effective masses", "method": {"name": "r²SCAN+rVV10 without spin–orbit coupling or phonons, as the bare bands' conductivity masses, averaged over each edge's carriers at 300 K", "program": "The DFT code and BoltzTraP2 26.3.1", "known_error": "We have no test on the bands of thorium, whose masses depend strongly on the functional."}, "notes": ["A carrier's mass is the harmonic mean over directions.", "The distance to the next band is the least at one k-point, among the states within 0.1 eV of the edge.", "Values are capped at 50 mₑ. A heavier mass is only rough, and the interpolation's noise can make it far too light.", "In reality an actinide's 5f bands are much changed by spin–orbit coupling and by correlation, which are left out, so the figures for any edge that is made of them are only a rough guide.", "Coordinates of k are in the reciprocal axes of the conventional cell.", "The remaining notes are on the crystal's structure and ground state.", "r²SCAN+rVV10 puts Cu's and Ag's filled d levels too high, so such a compound's gap is typically 0.6 to 1.1 eV too narrow, and can close."], "structure": {"cell": {"a": 15.228, "b": 4.202, "c": 8.364, "beta": 108.24}, "sites": [["Cs", "4i", 0.1411, 0, 0.5622], ["Cu", "4i", 0.3236, 0, 0.0156], ["Th", "2a", 0, 0, 0], ["Se", "4i", 0.1985, 0, 0.1548], ["Se", "4i", 0.4779, 0, 0.2285]], "relaxed_in": "r²SCAN+rVV10", "starting_structure": "a calculated one from the Alexandria database"}, "values": {"electron_mass_mₑ": 0.77, "electron_masses_by_direction_mₑ": {"along b": 0.5, "at 2° from c": 0.58, "at 2° from the normal to the bc plane": 7.3}, "electron_density_of_states_mass_mₑ": 1.1, "effective_density_of_conduction_states_at_300_K_per_cm3": 2.9e+19, "conduction_bottom_at": "Γ", "distance_to_the_next_conduction_band_eV": 0.95, "hole_mass_mₑ": 1.1, "hole_masses_by_direction_mₑ": {"along b": 0.41, "along a": 2.5, "normal to the ab plane": "over 50"}, "hole_density_of_states_mass_mₑ": 2.9, "effective_density_of_valence_states_at_300_K_per_cm3": 1.3e+20, "valence_top_at": "zone-boundary point k = (0, 0, 0.5)", "distance_to_the_next_valence_band_eV": 0.17}, "ground_state": {"method": "r²SCAN+rVV10", "program": "dft", "energy_above_hull_meV_per_atom": 0, "magnetic_order": "none"}, "notes_on_the_results": {"notes": ["The valence band comes within 0.02 eV of its top at Γ too.", "Holes, whose edge lies at the zone-boundary point k = (0, 0, 0.5): 0.41 mₑ along b, 2.50 along a and 280 normal to the ab plane, with a harmonic mean of 1.06. Their band comes within 0.02 eV of that edge at Γ, where the gap counts as direct. Their density-of-states mass, with all bands and valleys, is 2.95 mₑ. At the edge's own wavevector, the next band lies 0.28 eV lower. Among the states within 0.1 eV of the edge, that vertical distance falls to about 0.17 eV."]}, "run_times": {"this_property": ["r²SCAN+rVV10 single point with band energies, 6 runs (9 atoms, 36 k-points): from 11 s (bands at 171 k-points) to 26 s (bands at 320 k-points) on 16 vCPUs (Intel Xeon), summing to 90 s.", "r²SCAN+rVV10 single point with band energies (9 atoms, 36 k-points, bands at 1 k-point): 11 s on 4 vCPUs (Intel Xeon).", "BoltzTraP2, band interpolation and Boltzmann transport (9 atoms, 3 bands, 632 irreducible k-points): 21 s on 4 vCPUs (AMD EPYC).", "Together these used 26 vCPU-minutes."]}}